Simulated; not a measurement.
{"material": "amorphous SiO₂/largely crystalline HfO₂ with an oxide layer of P", "family": "dipole layers between amorphous silica and largely crystalline hafnia", "design": {"dopant": "P", "codopant": null, "share": 50}, "added_cations_1e14_per_cm2": {"P": 7.26}, "method": "Learned potentials made this structure. NEP89 quenched the two films, and PET-MAD relaxed them, and then, with every mass set to 25 u, melted the middle of the stack at 5000 K, held it at 3200 K for 4.5 ps, cooled it to 1400 K in 9 ps and then to 100 K, and relaxed it. r²SCAN at 500 eV (PAW, Γ point, dipole correction) then relaxed it for up to 12 steps, towards 0.12 eV/Å. Atoms tagged 0 stayed where the potentials put them, and those tagged 2 moved as one body. The undoped stacks' and crystalline oxides' values were calculated beforehand in the DFT code, with the same PAW files. A threshold shift is the vacuum step of a blank, which is the same stack with a layer of HfO₂, less this stack's. In trials with P alone, no chain of bonds joined the silica to the hafnia in 3 of 16 cells. The shift of such a cell is that of two separate faces with the oxide between them, and not of a bonded gate stack.", "check_against_measurements": "This method missed its check: for six elements, differences between mean shifts were 0.32 V off, where 0.25 was allowed and predicting no change gives 0.44. That supports a large change's direction, and not its size. The other quantities are unchecked. No measured shift was compared for P.", "limits": "There is no silicon channel, gate metal or fixed charge, and the layer was put at the interface by hand. The potentials have no explicit long-range electrostatics. PET-MAD's energies favour large dipoles more than r²SCAN's do, so it probably exaggerates differences between layers. The slab's free faces can set its gap. The melt's height is fixed by an assumed volume for each oxide, which the added thickness mostly repeats.", "note": "This is one small glass. Its step scatters from glass to glass by 0.6 to 1.2 V, depending on the layer, so only the mean of many is a prediction. A state's shares are as the DFT code divides it among the atoms, and another division would give other shares.", "zero_of_the_shifts": "The blank only adds HfO₂ to HfO₂, which should shift nothing, yet its vacuum step lies 0.26 ± 0.05 V from that of the stack with no layer, for an unknown cause. So the zero of these shifts is unsure by about that much, and those from the blank were mostly more negative than the measured ones.", "threshold_shift_of_all_cells_V": {"mean": -0.386, "standard_error": 0.126, "cells": 123, "mean_from_the_stack_with_no_layer": -0.117}, "r2SCAN": {"vacuum_step_hafnia_less_silica_eV": -1.385, "slab_gap_eV": 3.25, "highest_filled_state_shares": {"Si": 0.06, "O": 0.93, "Hf": 0.0, "P": 0.0}, "lowest_empty_state_shares": {"Si": 0.0, "O": 0.42, "Hf": 0.57, "P": 0.01}, "threshold_shift_V": -1.017, "largest_force_left_eV_per_angstrom": 0.669, "dopants": {"P": {"effective_coordination_number": 3.96, "oxygen_bond_angstrom": 1.539, "share_of_its_oxygens_on_Si": 0.23, "share_of_its_oxygens_on_Hf": 0.74}}, "Si_O_Si_bridges": 44, "oxygens_on_one_Si": 8, "O_O_bonds": 0}, "structure_from_the_learned_potentials": {"cell_angstrom": [10.5, 10.5, 30.0], "elements": "Si O O O O O Si Si Si O O Si O O O O Si O Si O O Si Si O O O Si O O Si O O Si Si O Si O Si O O Si Si Si O O O O O Si O O O O O O O O O Si O O O Si O Si O Si O O O Si O Hf Hf Hf O O O O O O O O O O O O Hf Hf Hf O O Hf Hf Hf O Hf Hf O Hf Hf O O O O O Hf O O O Hf Hf O Hf O O O Hf O Hf O O O O O O O O Hf O O O O O O Hf Hf Hf O Hf O O O O O O O O P O P O O P P O O O P O O P O O O O O P O O O P", "tags": "1110001011101001010110000001010001111000110010010101001010110110100101012222112221122111111211222121212111221111211122122111122222122121222111221111111111111111111111111111", "positions_angstrom": [[9.84, 6.851, 10.333], [9.03, 5.55, 9.763], [4.864, 1.479, 11.046], [1.648, 9.165, 5.502], [3.771, 7.743, 5.124], [7.476, 1.032, 5.765], [2.832, 3.843, 11.856], [8.667, 5.42, 8.178], [8.85, 7.786, 12.902], [6.6, 2.014, 15.236], [6.75, 3.257, 10.565], [5.131, 8.196, 5.911], [0.335, 0.663, 12.723], [7.151, 5.95, 8.058], [3.136, 3.356, 7.067], [7.674, 8.404, 11.953], [9.757, 3.975, 6.156], [9.858, 6.958, 11.953], [4.71, 3.02, 7.039], [4.14, 3.844, 10.887], [1.979, 4.529, 9.086], [0.182, 9.459, 6.118], [2.316, 7.725, 5.82], [6.136, 0.165, 7.787], [9.752, 8.157, 5.78], [8.655, 4.036, 7.344], [6.038, 0.501, 6.227], [4.526, 9.813, 9.84], [9.465, 2.635, 5.35], [2.123, 5.878, 10.024], [4.958, 1.707, 6.101], [1.26, 6.576, 5.401], [10.224, 6.617, 5.966], [4.106, 0.073, 11.214], [1.827, 2.594, 11.578], [5.24, 2.845, 10.223], [9.565, 9.015, 13.698], [5.891, 5.716, 7.069], [1.317, 1.88, 8.369], [0.708, 3.971, 6.873], [6.004, 9.804, 9.141], [7.949, 3.192, 11.692], [0.189, 0.71, 8.527], [9.818, 6.382, 7.537], [7.246, 10.344, 10.138], [0.458, 9.828, 7.694], [9.933, 0.17, 5.402], [2.515, 0.158, 11.356], [9.016, 1.282, 6.118], [2.166, 5.284, 11.539], [6.062, 6.858, 5.895], [0.253, 0.56, 10.138], [9.345, 1.273, 7.739], [4.539, 5.926, 7.961], [3.32, 6.981, 9.76], [2.402, 7.455, 7.43], [9.14, 8.241, 9.818], [9.585, 5.311, 5.227], [1.156, 1.102, 11.402], [7.755, 4.676, 12.465], [4.741, 8.423, 7.482], [7.225, 2.09, 12.822], [10.074, 0.027, 13.961], [5.104, 2.772, 8.584], [7.728, 8.786, 10.379], [5.697, 9.625, 5.404], [1.774, 3.389, 7.938], [0.844, 6.816, 9.84], [5.662, 4.224, 6.469], [8.252, 6.701, 13.938], [3.788, 7.325, 8.237], [6.534, 8.25, 9.371], [4.34, 4.562, 24.436], [7.84, 9.814, 24.454], [6.089, 1.898, 23.34], [7.84, 0.782, 23.062], [2.61, 8.036, 21.289], [5.541, 8.219, 16.93], [6.091, 8.52, 24.824], [4.341, 3.309, 22.851], [7.843, 8.564, 22.869], [0.616, 2.934, 18.903], [3.949, 7.024, 19.257], [6.087, 5.709, 24.869], [6.086, 0.463, 24.876], [4.984, 2.71, 18.88], [7.925, 2.2, 19.338], [1.066, 4.105, 17.153], [5.695, 2.961, 16.932], [5.801, 6.551, 15.858], [4.557, 9.954, 19.283], [4.34, 0.782, 23.054], [6.057, 6.108, 19.308], [1.046, 3.65, 20.802], [4.339, 9.816, 24.451], [0.839, 0.783, 23.055], [0.839, 4.563, 24.442], [8.124, 3.719, 20.728], [4.342, 8.562, 22.868], [4.331, 9.745, 17.148], [7.838, 4.562, 24.44], [7.606, 3.68, 17.002], [2.589, 0.466, 24.872], [9.798, 4.908, 17.305], [2.908, 8.082, 17.289], [5.706, 0.874, 17.423], [2.591, 7.152, 23.349], [9.586, 3.27, 24.815], [6.691, 9.617, 20.721], [9.688, 2.151, 21.171], [4.467, 8.548, 20.76], [0.77, 8.646, 20.694], [9.592, 8.522, 24.825], [6.229, 0.914, 19.454], [7.332, 7.776, 19.139], [8.303, 10.171, 19.108], [7.84, 6.037, 23.056], [9.589, 1.9, 23.344], [3.326, 3.886, 13.442], [9.591, 7.153, 23.35], [2.591, 5.711, 24.869], [5.866, 1.884, 21.185], [0.647, 10.435, 20.129], [9.798, 4.726, 20.89], [2.607, 2.191, 21.223], [2.591, 3.27, 24.807], [0.835, 3.31, 22.858], [9.591, 0.465, 24.876], [2.59, 1.899, 23.338], [7.839, 3.31, 22.854], [7.93, 5.127, 18.961], [9.589, 5.71, 24.87], [0.841, 6.035, 23.055], [2.739, 4.634, 20.513], [0.84, 8.561, 22.868], [9.843, 1.209, 19.318], [0.84, 9.817, 24.45], [6.09, 7.153, 23.348], [6.088, 3.268, 24.809], [4.271, 3.336, 20.716], [5.772, 7.142, 21.13], [1.918, 4.61, 15.38], [4.341, 6.035, 23.051], [2.59, 8.523, 24.822], [10.472, 0.533, 17.509], [5.446, 5.258, 17.523], [9.179, 8.416, 20.688], [4.063, 5.8, 15.005], [7.302, 1.322, 14.122], [4.456, 10.11, 15.063], [3.358, 4.459, 14.897], [9.062, 4.368, 14.625], [2.286, 5.624, 17.871], [5.317, 9.521, 13.96], [7.987, 5.108, 13.952], [1.363, 7.512, 19.136], [6.673, 10.38, 13.883], [5.687, 8.087, 14.197], [2.622, 7.046, 18.354], [4.673, 9.764, 12.558], [4.089, 3.407, 15.779], [7.884, 8.924, 19.967], [9.371, 2.753, 11.312], [6.105, 4.565, 20.611], [6.591, 5.088, 14.618], [0.648, 0.041, 15.2], [2.457, 0.274, 16.94], [1.098, 0.781, 16.508], [8.782, 0.948, 14.444], [1.15, 2.291, 16.247], [7.748, 6.243, 16.735], [8.264, 4.996, 17.422]]}, "structure_after_r2SCAN": {"cell_angstrom": [10.5, 10.5, 30.0], "elements": "Si O O O O O Si Si Si O O Si O O O O Si O Si O O Si Si O O O Si O O Si O O Si Si O Si O Si O O Si Si Si O O O O O Si O O O O O O O O O Si O O O Si O Si O Si O O O Si O Hf Hf Hf O O O O O O O O O O O O Hf Hf Hf O O Hf Hf Hf O Hf Hf O Hf Hf O O O O O Hf O O O Hf Hf O Hf O O O Hf O Hf O O O O O O O O Hf O O O O O O Hf Hf Hf O Hf O O O O O O O O P O P O O P P O O O P O O P O O O O O P O O O P", "tags": "1110001011101001010110000001010001111000110010010101001010110110100101012222112221122111111211222121212111221111211122122111122222122121222111221111111111111111111111111111", "positions_angstrom": [[9.799, 6.868, 10.284], [9.044, 5.515, 9.76], [4.824, 1.477, 10.986], [1.648, 9.165, 5.502], [3.771, 7.743, 5.124], [7.476, 1.032, 5.765], [2.597, 3.812, 11.671], [8.667, 5.42, 8.178], [8.757, 7.708, 12.821], [6.417, 1.952, 15.314], [6.598, 3.429, 10.699], [5.131, 8.196, 5.911], [0.241, 0.682, 12.696], [7.151, 5.95, 8.058], [3.136, 3.356, 7.067], [7.476, 8.126, 11.9], [9.757, 3.975, 6.156], [9.833, 6.948, 11.902], [4.71, 3.02, 7.039], [3.948, 3.803, 10.775], [1.936, 4.581, 9.04], [0.182, 9.459, 6.118], [2.316, 7.725, 5.82], [6.136, 0.165, 7.787], [9.752, 8.157, 5.78], [8.655, 4.036, 7.344], [6.038, 0.501, 6.227], [4.372, 9.864, 9.704], [9.465, 2.635, 5.35], [2.059, 5.938, 9.967], [4.958, 1.707, 6.101], [1.26, 6.576, 5.401], [10.224, 6.617, 5.966], [3.981, 0.115, 11.089], [1.532, 2.65, 11.31], [5.159, 2.878, 10.217], [9.335, 9.048, 13.496], [5.891, 5.716, 7.069], [1.317, 1.88, 8.369], [0.708, 3.971, 6.873], [5.895, 9.775, 9.108], [7.816, 3.074, 11.757], [0.189, 0.71, 8.527], [9.818, 6.382, 7.537], [7.091, 10.239, 10.2], [0.458, 9.828, 7.694], [9.933, 0.17, 5.402], [2.412, 0.266, 11.308], [9.016, 1.282, 6.118], [2.031, 5.315, 11.469], [6.062, 6.858, 5.895], [0.149, 0.472, 10.104], [9.345, 1.273, 7.739], [4.539, 5.926, 7.961], [3.3, 6.998, 9.757], [2.402, 7.455, 7.43], [8.992, 8.204, 9.792], [9.585, 5.311, 5.227], [0.988, 1.115, 11.339], [8.097, 4.498, 12.672], [4.741, 8.423, 7.482], [6.879, 2.135, 12.862], [9.828, 0.037, 13.818], [5.104, 2.772, 8.584], [7.554, 8.668, 10.367], [5.697, 9.625, 5.404], [1.774, 3.389, 7.938], [0.8, 6.907, 9.775], [5.662, 4.224, 6.469], [8.38, 6.646, 13.987], [3.788, 7.325, 8.237], [6.362, 8.194, 9.34], [3.236, 4.669, 24.062], [6.736, 9.921, 24.08], [4.986, 2.004, 22.965], [6.736, 0.889, 22.687], [1.49, 7.957, 20.923], [4.606, 8.042, 16.69], [4.988, 8.627, 24.449], [3.237, 3.416, 22.477], [6.74, 8.671, 22.494], [-0.484, 3.054, 18.459], [2.888, 7.069, 18.822], [4.984, 5.816, 24.494], [4.983, 0.57, 24.501], [4.032, 2.705, 18.55], [6.844, 2.259, 18.938], [-0.026, 4.26, 16.526], [5.157, 3.008, 16.845], [5.246, 6.548, 15.582], [3.614, 9.931, 18.968], [3.236, 0.888, 22.68], [5.01, 6.219, 18.958], [-0.014, 3.723, 20.365], [3.236, 9.923, 24.077], [-0.264, 0.89, 22.68], [-0.264, 4.67, 24.067], [7.06, 3.78, 20.406], [3.238, 8.668, 22.493], [3.557, 9.748, 16.86], [6.734, 4.668, 24.065], [7.072, 3.924, 16.889], [1.486, 0.573, 24.498], [9.053, 5.412, 17.53], [1.977, 8.225, 16.828], [4.926, 0.823, 17.185], [1.488, 7.259, 22.974], [8.482, 3.377, 24.44], [5.82, 9.76, 20.407], [8.594, 2.209, 20.772], [3.31, 8.547, 20.4], [-0.301, 8.685, 20.287], [8.489, 8.629, 24.45], [5.234, 0.932, 19.202], [6.275, 7.894, 18.828], [7.455, 10.162, 18.733], [6.737, 6.144, 22.682], [8.485, 2.007, 22.969], [2.979, 3.636, 13.249], [8.488, 7.26, 22.975], [1.488, 5.817, 24.495], [4.816, 1.992, 20.867], [-0.43, 10.514, 19.896], [8.731, 4.759, 20.617], [1.512, 2.28, 20.842], [1.487, 3.377, 24.432], [-0.269, 3.417, 22.483], [8.487, 0.572, 24.502], [1.486, 2.006, 22.963], [6.736, 3.417, 22.48], [6.933, 5.336, 18.88], [8.486, 5.817, 24.495], [-0.262, 6.142, 22.681], [1.679, 4.69, 20.042], [-0.264, 8.667, 22.493], [8.851, 1.285, 18.937], [-0.264, 9.924, 24.076], [4.987, 7.259, 22.973], [4.985, 3.375, 24.434], [3.204, 3.407, 20.322], [4.683, 7.254, 20.775], [1.479, 4.494, 15.065], [3.237, 6.142, 22.676], [1.486, 8.629, 24.447], [9.804, 0.537, 17.285], [4.733, 5.163, 17.199], [8.163, 8.373, 20.372], [3.68, 5.616, 14.641], [7.016, 1.298, 14.124], [4.011, 10.06, 14.793], [2.922, 4.29, 14.661], [9.058, 4.5, 15.025], [1.225, 5.781, 17.335], [5.02, 9.509, 13.812], [8.001, 5.115, 14.09], [0.378, 7.73, 18.639], [6.372, 10.367, 13.869], [5.417, 8.075, 14.06], [1.598, 7.174, 17.855], [4.546, 9.7, 12.353], [3.663, 3.259, 15.54], [6.925, 8.998, 19.626], [9.128, 2.415, 11.303], [4.964, 4.66, 20.234], [6.539, 5.117, 14.506], [0.286, -0.04, 15.119], [1.868, 0.512, 16.896], [0.486, 0.86, 16.383], [8.524, 0.938, 14.298], [0.39, 2.337, 15.982], [6.992, 6.485, 16.68], [7.541, 5.276, 17.431]]}, "run_times": ["melt and quench of 2 cells with the learned potential PET-MAD, 64 runs (172 atoms): 2,562 to 6,478 s each on 4 vCPUs (AMD EPYC, Intel Xeon).", "r²SCAN relaxation, 127 runs (172 atoms): 106 to 929 s each on 16 vCPUs (AMD EPYC, Intel Xeon).", "HSE06 single point, 4 runs (172 atoms): 365 to 768 s each on 16 vCPUs (AMD EPYC, Intel Xeon)."]}